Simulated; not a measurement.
{"defect": "a dangling bond on Si, backed by two C and one N", "passivant": "SH", "place": "0.7 Å into the 4H-SiC from interface 1, 4H-SiC(11-20) under nitrided SiO₂", "stack": "nitrided SiO₂ on 4H-SiC(11-20)", "series": ["one dangling bond's passivants (at H162, a dangling bond on Si, backed by two C and one N) in a stack of nitrided SiO₂ on 4H-SiC(11-20), by the passivant", "SH on the dangling bonds in a stack of nitrided SiO₂ on 4H-SiC(11-20)"], "model": "The clean cell has 251 atoms and is 10.7 × 10.1 Å in the plane. It repeats 15 Å of 4H-SiC and 12 Å of amorphous SiO₂, with no vacuum. In the plane the 4H-SiC has r²SCAN's lattice constant (a = 3.078 Å). The film is one small, fully bonded network of about 2.3 g/cm³, which stands in for the glass. Each face has seven Si–O and one C–Si bonds to the film, with six threefold N atoms in place of C. The cell is one of 48 networks that were annealed by switching bonds under a model of springs, with four H atoms on chosen sorts of site. The learned potential PET-MAD relaxed the lowest, and r²SCAN chose among eight for a low energy, a clean gap, a small field in the channel and a usual density. The cell was aged until 47 anneals and pushes with PET-MAD proposed nothing that r²SCAN put 0.01 eV lower. r²SCAN then relaxed its atoms and its period. A real interface has many local structures, and this is only one.", "method": "Plane-wave PAW DFT in our DFT code, with waves that fade out about a cutoff of 510 eV and end at 561, the one k-point (¼, ¼, ¼) and 0.01 eV of Gaussian smearing. The meta-GGA r²SCAN and the screened hybrid HSE06 each relaxed all the atoms, at a fixed lattice. The learned potential PET-MAD, which knows no charge, relaxed 11 starts of the bare defect and 50 with the passivant, and proposed their forms. Rough neutral single points, and then the relaxed states' orbitals, suggested which charges could be stable with the Fermi level between about -1.6 and 4.7 eV on HSE06's scale below. No charge past ±4 was tried, nor past ±2 in a cell that differs from the clean one only by an O atom or an added H. r²SCAN relaxed the likeliest forms, and any that were built by rule, with the charge +1, 0 or −1 when bare and +2, +1 or 0 with the passivant. In each charge that the passivated one held, it also relaxed any new form among the lowest two that another learned potential found from those forms and 32 or more distortions. For the passivated defect that search had two rounds, whose starts and forms are counted together, repeats included. The second had more and other distortions, and handed up to twice as many forms to r²SCAN. HSE06 relaxed the lowest of them, and further starts. Each charge's lowest state was then solved again with a free spin and a search for lower electronic states. A charge counts only if it stays at the defect, and its periodic images are removed by this study's own solution of Komsa and Pasquarello's model for layered dielectrics. The single points are only of the charges that HSE06 holds. So small a cell can't show a shallow level. A layer's band edges are calculated apart, in the same functional on a k-mesh, and lined up by the potential at its inner atoms. They are the bulk material's, and lack a thin layer's confinement, though a monolayer's are those of the lone sheet. A crystal's have r²SCAN's shift from spin–orbit coupling, which nothing else has, and a glass's lie in the tails of its bands. No energy has vibrations or temperature.", "known_errors": "Against 10 measured activation energies of H₂'s reaction with dangling bonds and of the H's loss, with zero-point terms, HSE06 was 0.35 eV off on average (16% of their size). That missed our marks, but beat predicting no change between like cases. The others' mean misses were: HISS 0.36 eV (17%), r²SCAN 0.39 eV (18%). At the Si and Ge of a channel, its barriers counted from H₂ in the gas were on average 0.33 eV too low (21%), and its energies to free an H atom 0.48 eV too high (18%). Some of the measured barriers count from H₂ dissolved in the oxide, which could move that first error by 0.1 eV (6%) either way. Those are all in Si, SiGe, SiC or SiO₂, and no other material's, passivant's or step's energy was checked. r²SCAN's anharmonic X–H stretches were on average 2.6% from 12 measured ones, some of them on free surfaces. That failed our check, as it did no better between like cases than predicting no change. Against 10 measured levels of dangling bonds at Si and SiC under SiO₂, HSE06 was 0.58 eV off on average (28% of the gap). That failed our check, as it did no better between like cases than predicting no change. On Si its +1/0 levels were on average 0.31 eV too low (28%), and its 0/−1 levels 0.13 eV too high (12%). On SiC those of a C adatom over a second-layer C, which may not be the measured centre, were 2.01 eV too high (62%). On the hollow site, which was tried afterwards, its +1/0 level was 0.43 eV too low (13%), and its 0/−1 level 0.92 eV too high (28%). Against 46 measured levels of main-group defects in bulk crystals, placed in the middle of such stacks' channels, HSE06 gave a value for 43, and was 0.13 eV off on average (7% of the gap). That missed our marks, but beat predicting no change between like cases. Against 24 measured levels of transition metals placed likewise, HSE06 was 0.18 eV off on average (13% of the gap). That passed our check. Against 9 measured levels in insulators, which are less surely assigned, HSE06 gave a value for 7, and was 0.54 eV off on average (8% of the insulator's calculated gap), mostly too low. That missed our marks, but beat predicting no change between like cases. Against 36 measured valence offsets at insulators, HSE06 was 0.73 eV off on average (36% of their size), mostly too low. That missed our marks, but beat predicting no change between like cases. HSE06's isotropic hyperfine couplings were a median of 22% from 9 measured ones. That missed our marks, but beat predicting no change between like cases. A 4×4 k-mesh moved r²SCAN's formation energies of seven defects by up to 0.03 eV (about 1%) in a stack on Si that is 12 Å wide, and a Si vacancy's by 0.18 eV (about 5%) in one of 11 Å. The search for forms had one round unless the method says two, and it can miss a lower one, above all in a glass. After one round, a harder search put some charge over 0.1 eV lower in r²SCAN in 18 of 70 random defects, by 0.55 eV on average (19% of those formation energies) and up to 1.3. After two, a third round did so in 8 of 50 others, by 0.47 eV on average (23% of those formation energies) and up to 1.0. A state with fewer than two unpaired electrons had our DFT code's light search for lower electronic states, and its standard one lowered none of 180 such states. In 139 defects, VASP's r²SCAN levels on the same structures differed by 0.02 eV on average (0.8% of the first layer's HSE06 gap). In 73 cases drawn at random, a wider search from another seed found a passivated form over 0.1 eV lower in r²SCAN for 21, by up to 3.44 eV (74% of its binding energy). In 69 cases, VASP's r²SCAN binding energy on the same structures differed by 0.03 eV on average (0.5%).", "notes": ["The stack was built round an H atom at this site, so a larger passivant may have less room than one that was there as the insulator grew.", "In each charge the search preferred forms in which the passivant stays as a cap on that atom. One with other bonds can be lower.", "With the passivant: None of the other charges that were tried gave HSE06 a deep level in that range. This cell can't show a shallow level.", "With the passivant: The defect may have further levels in its own layer's wider gap, since a charge whose orbital lies in the bands of 4H-SiC can't be kept on it here.", "With the passivant: In charge 0 it lies 0.5 Å into the amorphous SiO₂ from interface 1, 4H-SiC(11-20) under nitrided SiO₂."], "conventions": "Edges, levels and orbitals count from each functional's own valence edge of 4H-SiC, where that layer comes nearest to the bare defect. A built-in field makes that edge vary with depth, which moves any energy that changes the charge. A binding energy is what it takes to remove the passivant, and a reaction energy is negative where passivation gives energy off. A solid element has its r²SCAN structure, a dense k-mesh, and no spin unless it's Cr, Mn, Fe, Co or Ni. An energy at an edge or at mid-gap has the Fermi level there in 4H-SiC, and each defect in its lowest held charge. Atoms keep their numbers in the clean stack, added ones follow those, and z runs across the layers. Each near atom is at its periodic image nearest the defect, so a bond may cross the cell's edge. An IAO charge is an atom's charge in our DFT code's intrinsic atomic orbitals.", "band_edges_eV": {"HSE06": {"4H-SiC": {"valence": 0.0, "conduction": 3.13}, "amorphous SiO₂": {"valence": -2.53, "conduction": 4.94}}, "HISS": {"4H-SiC": {"valence": 0.0, "conduction": 3.67}, "amorphous SiO₂": {"valence": -2.92, "conduction": 5.62}}, "TASK": {"4H-SiC": {"valence": 0.0, "conduction": 2.96}, "amorphous SiO₂": {"valence": -2.37, "conduction": 6.13}}, "r²SCAN": {"4H-SiC": {"valence": 0.0, "conduction": 2.6}, "amorphous SiO₂": {"valence": -2.12, "conduction": 4.24}}, "G₀W₀ from HSE06, in the bulk crystal, on HSE06's scale, with no like correction to the defect's levels": {"known_error": "G₀W₀'s edges aren't shown to be better than the hybrids'. It has no vertex terms or vibrations, its gap of Si is 1.41 eV, or 26% over the 1.12 measured at room temperature, and a start from r²SCAN made seven crystals' gaps 6 to 15% narrower.", "4H-SiC": {"valence": -0.68, "conduction": 3.01}}}, "binding_energy_eV": {"against a free SH radical": {"with both in charge 0": {"HSE06": 3.22, "HISS": 3.34, "r²SCAN": 3.39}, "at the valence edge": {"HSE06": 1.83, "HISS": 1.7, "r²SCAN": 2.48}, "at mid-gap": {"HSE06": 3.22, "HISS": 3.34, "r²SCAN": 3.39}, "at the conduction edge": {"HSE06": 2.85, "HISS": 2.88, "r²SCAN": 3.15}}}, "reaction_energy_at_mid-gap_eV": {"exchanging atoms with orthorhombic S₈ and H₂ molecules": {"HSE06": -1.87, "HISS": -2.1, "r²SCAN": -1.95}, "from H₂S, giving off 1/2 H₂": {"HSE06": -1.44, "HISS": -1.6, "r²SCAN": -1.67}}, "effect on the gap of 4H-SiC": {"bare, it has a deep level in the gap; with the passivant, it is neutral across the gap": ["HSE06", "HISS", "r²SCAN"]}, "lowest_held_charges_as_the_Fermi_level_rises_through_that_gap": {"bare": {"HSE06": ["+1", "0", "−1"], "HISS": ["+1", "0", "−1"], "TASK": ["+1", "0", "−1"], "r²SCAN": ["+1", "0", "−1"]}, "passivated": {"HSE06": ["0"], "HISS": ["0"], "r²SCAN": ["0"]}}, "charge_transition_levels_eV": {"bare": {"+1/0": {"HSE06": 1.39, "HISS": 1.64, "TASK": 1.03, "r²SCAN": 0.91}, "0/−1": {"HSE06": 2.76, "HISS": 3.22, "TASK": 2.59, "r²SCAN": 2.37}}, "passivated": "No deep level was found."}, "agreement_of_the_functionals": {"spread_of_the_binding_energy_at_mid-gap": "0.17 eV, or 5% of HSE06's binding energy", "all_give_the_reaction_with_the_elements_one_sign": true, "all_give_one_effect_on_the_gap": true}, "bare_at_mid-gap_in_HSE06": [{"charge": "0", "net_spin_moment_mu_B": 1, "atoms": [{"atom": "Si157", "bonds_angstrom": {"N148": 1.772, "C144": 1.898, "C158": 1.91}, "bond_angles_degrees": [102.7, 110.5, 115.6], "iao_charge": 0.87, "iao_charge_in_the_clean_stack": 1.03}], "largest_move_of_a_host_atom_angstrom": {"within 5 Å": 0.01, "beyond": 0.01}, "hirshfeld_spins": {"Si157": 0.61}, "hyperfine_couplings_MHz": [{"atom": "Si157", "isotope": "Si-29", "isotropic": -701.7, "principal_values": [-840.3, -632.7, -632.1]}, {"atom": "C158", "isotope": "C-13", "isotropic": 38.6, "principal_values": [33.1, 33.5, 49.3]}, {"atom": "C144", "isotope": "C-13", "isotropic": 34.0, "principal_values": [28.1, 28.3, 45.7]}, {"atom": "Si139", "isotope": "Si-29", "isotropic": -28.0, "principal_values": [-33.5, -25.5, -25.0]}], "localised_orbitals": [{"eV": 0.8, "spin": "up", "filling": 1.0, "share_on_the_near_atoms": 0.87, "largest_shares": {"Si157": 0.52, "C144": 0.08}}, {"eV": 3.34, "spin": "down", "filling": 0.0, "share_on_the_near_atoms": 0.81, "largest_shares": {"Si157": 0.48}}], "included_correction_for_periodic_images_eV": 0.0}], "passivated_in_HSE06": [{"charge": "0", "net_spin_moment_mu_B": 0, "atoms": [{"atom": "S252", "bonds_angstrom": {"H253": 1.343, "Si157": 2.093}, "bond_angles_degrees": [92.3], "iao_charge": -0.26}, {"atom": "H253", "bonds_angstrom": {"S252": 1.343}, "iao_charge": 0.12}, {"atom": "Si157", "bonds_angstrom": {"N148": 1.761, "C158": 1.894, "C144": 1.898, "S252": 2.093}, "bond_angles_degrees": [102.0, 103.1, 106.3, 110.4, 117.7, 118.0], "iao_charge": 1.09, "iao_charge_in_the_clean_stack": 1.03}], "new_bonds_angstrom": {"Si157–S252": 2.09, "S252–H253": 1.34}, "largest_move_of_a_host_atom_angstrom": {"within 5 Å": 0.36, "beyond": 0.15}, "included_correction_for_periodic_images_eV": 0.0, "near_atoms_angstrom": {"S252": [-0.23, 0.27, 0.73], "H253": [-0.18, -1.04, 0.47], "Si157": [0.4, 0.77, -1.2], "N148": [1.95, -0.02, -1.44], "C144": [-0.61, 0.11, -2.66], "N160": [0.37, -2.52, -1.37], "Si147": [1.97, -1.77, -1.16], "C158": [0.37, 2.67, -1.18], "O198": [-2.39, -2.01, -0.06], "Si143": [-0.57, -1.8, -2.7], "O230": [2.46, -2.18, 0.37], "O228": [-2.52, -0.77, 2.25], "O224": [-1.02, -2.81, 1.94], "Si188": [-2.42, -2.17, 1.52], "O194": [0.89, 3.11, 1.69], "Si137": [-2.39, 0.74, -2.72], "Si151": [-1.4, 3.36, -1.25], "O220": [-2.31, 1.89, 2.51], "Si129": [2.92, 0.69, -2.73], "Si125": [0.28, 0.72, -4.25], "Si139": [1.21, 3.27, -2.77]}}], "hydrogen's_vibrations_in_r²SCAN": {"charge": "0", "stretches_with_only_that_bond's_atoms_moving_per_cm": [{"bond": "S252–H253", "length_angstrom": 1.345, "with_H": {"harmonic": 2642, "anharmonic_fundamental": 2537}, "with_D": {"harmonic": 1897, "anharmonic_fundamental": 1843}}]}, "charges_tried_and_not_held_with_the_passivant": {"HSE06": {"+1": "a hole lay in the stack's own filled states, wholly or in part"}, "r²SCAN": {"+2": "a hole lay in the stack's own filled states, wholly or in part", "+1": "a hole lay in the stack's own filled states, wholly or in part"}}, "binding_energy_in_a_second_code_eV": {"about": "r²SCAN single points on the same structures, against a free SH radical, with both cells in charge 0 and no correction for their images.", "VASP 6.6.1": 3.38, "our DFT code": 3.39}, "run_times": ["r²SCAN relaxation in our DFT code, 5 runs (250 to 251 atoms): 35 to 117 s each on 16 vCPUs (AMD EPYC, Intel Xeon).", "search of the defect's forms with the learned potential PET-MAD, 3 runs (250 to 252 atoms): 358 to 470 s each on 16 vCPUs (AMD EPYC).", "r²SCAN single point with a search for lower states in our DFT code, 4 runs (250 to 251 atoms): 76 to 126 s each on 16 vCPUs (AMD EPYC, Intel Xeon).", "r²SCAN rough single points on the proposed forms in our DFT code, 5 runs (250 to 252 atoms): 49 to 94 s each on 16 vCPUs (AMD EPYC 9755, Intel Xeon, Intel Xeon 6975P-C).", "HSE06 relaxation in our DFT code (251 atoms): 246 s on 16 vCPUs (AMD EPYC).", "HSE06 single point with a search for lower states in our DFT code, 4 runs (250 to 251 atoms): 25 to 31 s each on one H200.", "HSE06 relaxation in our DFT code, 3 runs (250 atoms): 13 to 21 s each on one H200.", "HISS single point with a search for lower states in our DFT code, 4 runs (250 to 251 atoms): 41 to 48 s each on one H200.", "TASK single point with a search for lower states in our DFT code, 4 runs (250 to 251 atoms): 71 to 186 s each on 16 vCPUs (AMD EPYC, Intel Xeon).", "r²SCAN relaxation in our DFT code, 12 runs (252 atoms): 9 to 19 s each on one H100.", "relaxations with a learned potential, and not DFT, 2 runs (252 atoms): 3 to 11 s each on one shared H100.", "r²SCAN single point with a search for lower states in our DFT code (252 atoms): 11 s on one H100.", "HSE06 relaxation in our DFT code, 2 runs (252 atoms): 15 to 42 s each on one H100.", "HSE06 single point with a search for lower states in our DFT code (252 atoms): 28 s on one H100.", "HISS single point with a search for lower states in our DFT code (252 atoms): 42 s on one H100.", "r²SCAN displacements of hydrogen in our DFT code (252 atoms): 211 s on 16 vCPUs (Intel Xeon 6975P-C)."]}